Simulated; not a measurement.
{"series": "IrO(acac)* → IrO* + acac* (acac is acetylacetonate, C5H7O2), on the clean faces of conductors", "what_changes": "the face", "about": "These values are gathered from the members' own records, and the series may have further members that aren't given here. A pair of members is compared in the methods that have both. The methods disagree on it if two put it in opposite orders, each by more than any stated margin, and it's otherwise too close to tell if one is within that margin. Signs are counted likewise. A percentage is null where the mean size is within the margin. Agreement between methods doesn't show that they're right.", "quantities": [{"quantity": "the reaction's energy, in eV", "methods_and_checks": ["Plane-wave PAW DFT. rev-vdW-DF2 made the structures and vibrations, from starts that learned potentials proposed, and r²SCAN+rVV10, optB88-vdW and RPBE are single points on those structures. optB88-vdW is close kin to rev-vdW-DF2, so their agreement shows little, and RPBE has no dispersion, so it binds large fragments too weakly. A star marks what is adsorbed. Each fragment is alone in its cell on a clean face, where a film that grows is crowded and rough. Energies are electronic, with no zero-point energy unless they say so. Against 9 binding energies of H, O and small molecules on Ru, Rh and Ir, derived from measurements, the mean absolute error was 0.33 eV (29% of the mean size) in rev-vdW-DF2, 0.49 (43%) in r²SCAN+rVV10, 0.33 (29%) in optB88-vdW and 0.29 (25%) in RPBE. In rev-vdW-DF2, all of them were too strong. RPBE's error is mostly that of NH₃ and two alkanes, which it binds too weakly or not at all. In rev-vdW-DF2, 7 differences between them of over 0.2 eV (0.61 on average) were 25% off, and 100% had the right sign. So rev-vdW-DF2 missed our pass mark (0.2 eV and 25%, with differences under 50% off and 85% right in sign). Trends between faces are barely tested. No measured case had a halogen, a precursor or a large ligand, or was on Mo or a compound. In all 26 whole reactions that were checked against tabulated enthalpies (of metal halides, carbonyls and RuO₄), all four methods put the way from the gaseous precursor to the film too far uphill, by a mean 1.6 to 1.9 eV a molecule (47% to 57% of the mean size). Their spread doesn't show this error, and how it's shared among the steps is unknown."], "members": [{"member": "Ir(100)", "rev-vdW-DF2": -1.05, "r²SCAN+rVV10": -1.05, "optB88-vdW": -1.03, "RPBE": -1.41}, {"member": "Ir(111)", "rev-vdW-DF2": -0.57, "r²SCAN+rVV10": -0.61, "optB88-vdW": -0.43, "RPBE": -0.21}, {"member": "Ir(211)", "rev-vdW-DF2": -0.66, "r²SCAN+rVV10": -0.64, "optB88-vdW": -0.63, "RPBE": -1.07}], "agreement": {"margin": 0.05, "all methods but RPBE": {"on_each_member's_sign": {"agree": 3, "disagree": 0}, "on_each_pair's_order": {"agree": 2, "disagree": 0, "too_close_to_tell": 1}}, "all methods": {"on_each_member's_sign": {"agree": 3, "disagree": 0}, "on_each_pair's_order": {"agree": 2, "disagree": 0, "too_close_to_tell": 1}}, "r²SCAN+rVV10 against rev-vdW-DF2": {"on_each_member's_sign": {"agree": 3, "disagree": 0}, "on_each_pair's_order": {"agree": 2, "disagree": 0, "too_close_to_tell": 1}, "mean_difference": -0.00667, "mean_absolute_difference_as_percent_of_the_mean_size": 2.6, "mean_absolute_difference_in_changes_between_members_as_percent_of_their_mean_size": 12.5}, "optB88-vdW against rev-vdW-DF2": {"on_each_member's_sign": {"agree": 3, "disagree": 0}, "on_each_pair's_order": {"agree": 3, "disagree": 0}, "mean_difference": 0.0633, "mean_absolute_difference_as_percent_of_the_mean_size": 8.3, "mean_absolute_difference_in_changes_between_members_as_percent_of_their_mean_size": 25.0}, "RPBE against rev-vdW-DF2": {"on_each_member's_sign": {"agree": 3, "disagree": 0}, "on_each_pair's_order": {"agree": 3, "disagree": 0}, "mean_difference": -0.137, "mean_absolute_difference_as_percent_of_the_mean_size": 49.6, "mean_absolute_difference_in_changes_between_members_as_percent_of_their_mean_size": 160.4}}}, {"quantity": "the barrier, as the rise from the reactants to the highest of them, the top and the products, in eV", "methods_and_checks": ["Plane-wave PAW DFT. rev-vdW-DF2 made the structures and vibrations, from starts that learned potentials proposed, and r²SCAN+rVV10, optB88-vdW and RPBE are single points on those structures. optB88-vdW is close kin to rev-vdW-DF2, so their agreement shows little, and RPBE has no dispersion, so it binds large fragments too weakly. A star marks what is adsorbed. Each fragment is alone in its cell on a clean face, where a film that grows is crowded and rough. Energies are electronic, with no zero-point energy unless they say so. Against 15 barriers of small molecules on Ru, Rh, Ir and NiAl, derived from measurements (three are those of functionals that match molecular beams, one of them RPBE), the mean absolute error was 0.41 eV (46% of the mean size) in rev-vdW-DF2, 0.50 (55%) in r²SCAN+rVV10, 0.35 (39%) in optB88-vdW and 0.16 (18%) in RPBE. On average rev-vdW-DF2 put the 7 from the gas 0.56 eV (77%) too low, the 5 splittings on the surface 0.29 eV (31%) too low and the 3 recombinations 0.28 eV (22%) too high. In rev-vdW-DF2, 29 differences between them of over 0.2 eV (0.87 on average) were 58% off, and 86% had the right sign. So rev-vdW-DF2 missed our pass mark (0.2 eV and 25%, with differences under 50% off and 85% right in sign). RPBE met it. Trends between faces are barely tested. No measured case had a halogen, a precursor or a large ligand, or was on Mo or a silicide. In all 26 whole reactions that were checked against tabulated enthalpies (of metal halides, carbonyls and RuO₄), all four methods put the way from the gaseous precursor to the film too far uphill, by a mean 1.6 to 1.9 eV a molecule (47% to 57% of the mean size). Their spread doesn't show this error, and how it's shared among the steps is unknown."], "members": [{"member": "Ir(100)", "rev-vdW-DF2": 1.06, "r²SCAN+rVV10": 1.08, "optB88-vdW": 0.95, "RPBE": 0.96}, {"member": "Ir(111)", "note": "The saddle's mode hardly changes the reacting Ir–O distance, so it's mainly another motion, such as a turn, a slide or an approach to the slab.", "rev-vdW-DF2": 0.53, "r²SCAN+rVV10": 0.53, "optB88-vdW": 0.56, "RPBE": 0.91}, {"member": "Ir(211)", "rev-vdW-DF2": 0.53, "r²SCAN+rVV10": 0.57, "optB88-vdW": 0.51, "RPBE": 0.34}], "agreement": {"margin": 0.05, "all methods but RPBE": {"on_each_member's_sign": {"agree": 3, "disagree": 0}, "on_each_pair's_order": {"agree": 2, "disagree": 0, "too_close_to_tell": 1}}, "all methods": {"on_each_member's_sign": {"agree": 3, "disagree": 0}, "on_each_pair's_order": {"agree": 1, "disagree": 0, "too_close_to_tell": 2}}, "r²SCAN+rVV10 against rev-vdW-DF2": {"on_each_member's_sign": {"agree": 3, "disagree": 0}, "on_each_pair's_order": {"agree": 2, "disagree": 0, "too_close_to_tell": 1}, "mean_difference": 0.02, "mean_absolute_difference_as_percent_of_the_mean_size": 2.8, "mean_absolute_difference_in_changes_between_members_as_percent_of_their_mean_size": 7.5}, "optB88-vdW against rev-vdW-DF2": {"on_each_member's_sign": {"agree": 3, "disagree": 0}, "on_each_pair's_order": {"agree": 2, "disagree": 0, "too_close_to_tell": 1}, "mean_difference": -0.0333, "mean_absolute_difference_as_percent_of_the_mean_size": 7.5, "mean_absolute_difference_in_changes_between_members_as_percent_of_their_mean_size": 26.4}, "RPBE against rev-vdW-DF2": {"on_each_member's_sign": {"agree": 3, "disagree": 0}, "on_each_pair's_order": {"agree": 1, "disagree": 0, "too_close_to_tell": 2}, "mean_difference": 0.03, "mean_absolute_difference_as_percent_of_the_mean_size": 31.6, "mean_absolute_difference_in_changes_between_members_as_percent_of_their_mean_size": 107.5}}}]}